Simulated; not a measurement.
{"fragment": "H", "formula": "H", "covered_by": "cymene*, 1 in the cell, or 0.6 a nm²", "abbreviations": {"cymene": "p-cymene, C10H14"}, "face": "Ru(10-15)", "about": "Part of a network of reactions for the thermal atomic layer deposition of Ru on itself. The slab was cut from the crystal at rev-vdW-DF2's lattice (a = 2.711, c = 4.276 Å), and is 7.2 Å thick, with its lowest 50% of atoms held. It has narrow (0001) terraces, between steps of both close-packed sorts. In rev-vdW-DF2's tests of this slab with Cl, CO and an adatom, a finer k-mesh than the energies' moved an energy of adsorption by up to 0.01 eV (0.6%), a wider cell (where the site was the same) by 0.01 eV (0.6%), and more held layers by 0.13 eV (7.0%), where the percentages are of those energies' mean size.", "method": "Plane-wave PAW DFT in our DFT code. rev-vdW-DF2 made the structures and vibrations, from starts that learned potentials proposed, and r²SCAN+rVV10, optB88-vdW and RPBE are single points on those structures. optB88-vdW is close kin to rev-vdW-DF2, so their agreement shows little. RPBE has no dispersion, so it binds large fragments too weakly, to the slab and to each other. A star marks what is adsorbed. Energies are electronic, with no zero-point energy unless they say so. PET-MAD ran with D3 dispersion. The slab is Ru100, with its lowest 50 atoms held, in a cell of 1.69 nm² by 25 Å, with a dipole correction. Its k-mesh is 2×2 shifted for structures and 2×2 shifted for energies, which are extrapolated from a Gaussian smearing of 0.2 eV. Each energy had a search for lower electronic states. rev-vdW-DF2's also tested for a magnet, and the other methods have spin only where it found one. In a bond or a structure the slab's atoms are marked (s) and the layer's (l), and z is from the slab's highest atom under the layer alone. Atoms count as bonded within 1.22 times the sum of their covalent radii plus 0.1 Å, and hollows of different stacking aren't told apart. Wavenumbers are with the slab held still, so by the reduced mass the stretch of a bond to one of its atoms is too low, by up to about half where that atom is much the lighter. The layer is held still too, so the stretch of a heavy atom's bond to one of its light atoms can be several times too low. The layer's copies are spectators, and whatever the equation names is added to them. Every structure has that same count, which stay whole on the slab but are arranged anew, and its energy is taken against the layer alone, as its own search arranged it, which needn't be the lowest way. What is added can squeeze the spectators into the rest of a small cell, which can cost more than on a wide face at this coverage. Only a metal atom that is added, bare or in a complex, may bond to spectators, and not if one of its ligands is their like. Any other bond to one counts as another species, and so as another step. Whether such a layer would form, or last at a process's temperature, isn't tested here.", "the_layer_alone_in_rev-vdW-DF2": {"copies_by_their_bonds": {"C to 1 Ru (×5); H to 1 Ru": 1}}, "known_errors": ["Against 9 binding energies of H, O and small molecules on Ru, Rh and Ir, derived from measurements, the mean absolute error was 0.33 eV (29% of the mean size) in rev-vdW-DF2, 0.49 (43%) in r²SCAN+rVV10, 0.33 (29%) in optB88-vdW and 0.29 (25%) in RPBE. In rev-vdW-DF2, all of them were too strong. RPBE's error is mostly that of NH₃ and two alkanes, which it binds too weakly or not at all. In rev-vdW-DF2, 7 differences between them of over 0.2 eV (0.61 on average) were 25% off, and 100% had the right sign. So rev-vdW-DF2 missed our pass mark (0.2 eV and 25%, with differences under 50% off and 85% right in sign). Trends between faces are barely tested. No measured case had a halogen, a precursor or a large ligand, or was on Mo or a compound.", "That check is of clean faces. Among spectators only two values were checked, water's binding among O on Ru and CO's barrier to burning among O on Rh (with 0.44 of a layer, against the measured 0.5), and the mean absolute error was 0.18 eV (20% of the mean size) in rev-vdW-DF2, 0.33 (37%) in r²SCAN+rVV10, 0.18 (21%) in optB88-vdW and 0.27 (30%) in RPBE. These are too few for a pass.", "A lower arrangement may exist. A fragment that is no step's reactant has seldom had such a start.", "Of 161 random states and tops on covered faces, a search twice as long from another seed found one lower by over 0.1 eV for 29 (18%), by 1.12 eV at most, and only a higher one for 25. It found one for 1 of the 2 that had none.", "In 14 random cases with no spin in the narrower cells, VASP's r²SCAN+rVV10 gave the saddles' heights over their two ends within 0.008 eV of this program's on average (1.0% of their mean size), and 0.04 eV at worst."], "search": "The learned potential PET-MAD relaxed 66 starts, and then 32 changes to the lowest. Some were set aside, as it bonded to a spectator (2 starts); a spectator broke up (1 start). Another learned potential relaxed the lowest again. DFT relaxed 4 of the proposed structures.", "reaction": "0.5 H2(g) → H*", "its_energy_eV": {"covered": {"rev-vdW-DF2": -0.72, "r²SCAN+rVV10": -0.84, "optB88-vdW": -0.68, "RPBE": -0.57, "range": "0.27 eV, 38% of their mean size (0.16 eV without RPBE)", "signs": "agree"}, "clean": {"rev-vdW-DF2": -0.64, "r²SCAN+rVV10": -0.76, "optB88-vdW": -0.61, "RPBE": -0.53}}, "rise_from_the_clean_face_eV": {"rev-vdW-DF2": -0.07, "r²SCAN+rVV10": -0.08, "optB88-vdW": -0.07, "RPBE": -0.04, "range": "0.04 eV, of values near zero (0.01 eV without RPBE)", "signs": "agree"}, "in_rev-vdW-DF2": {"bonded": "H to 2 Ru", "bonded_on_the_clean_face": "H to 2 Ru", "bonds_to_the_slab_Å": {"H1–Ru(s)": [1.82, 1.82]}, "bader_charge_e": -0.29, "work_function_eV": {"the_layer_alone": 4.07, "with_it": 4.15}, "wavenumbers_cm-1": "355 1003 1300", "to_the_nearest_spectators_Å": ["H1–H(l) 2.73"], "structure_Å": "H1 0.00 0.00 1.08; Ru(s) -0.30 1.34 -0.12; Ru(s) 0.96 -0.97 -0.12; H(l) 2.04 -1.18 2.46"}, "notes": ["Some of the clean face's values are from a cell of another width."], "run_times": ["a search for a fragment's layers with the learned potential PET-MAD (220 atoms): 4,286 s on 16 vCPUs (AMD EPYC).", "anneals by molecular dynamics, and relaxations with a learned potential, and not DFT (124 atoms): 98 s on one shared H100.", "relaxations with a learned potential, and not DFT, 2 runs (124 to 125 atoms): 2 to 3 s each on one shared H100.", "rev-vdW-DF2 relaxation of a slab in our DFT code, 10 runs (124 to 125 atoms): 366 to 2,345 s each on 16 vCPUs (AMD EPYC, Intel Xeon).", "rev-vdW-DF2 single point on a slab in our DFT code, with a search for lower electronic states, 4 runs (124 to 125 atoms): 75 to 1,983 s each on 16 vCPUs (AMD EPYC, Intel Xeon).", "a search for a fragment's poses with the learned potential PET-MAD (101 atoms): 103 s on 16 vCPUs (AMD EPYC).", "a search for a fragment's poses among spectators with the learned potential PET-MAD (125 atoms): 619 s on 16 vCPUs (Intel Xeon).", "r²SCAN+rVV10 single point on a slab in our DFT code, with a search for lower electronic states, 2 runs (124 to 125 atoms): 368 to 443 s each on 16 vCPUs (AMD EPYC, Intel Xeon).", "optB88-vdW single point on a slab in our DFT code, with a search for lower electronic states, 2 runs (124 to 125 atoms): 65 to 74 s each on 16 vCPUs (AMD EPYC).", "RPBE single point on a slab in our DFT code, with a search for lower electronic states, 2 runs (124 to 125 atoms): 51 to 129 s each on 16 vCPUs (AMD EPYC, Intel Xeon).", "rev-vdW-DF2 force constants of an adsorbate by finite differences in our DFT code (125 atoms): 385 s on 16 vCPUs (Intel Xeon)."]}